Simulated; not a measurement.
{"formula": "Co2B", "space_group": "I4/mcm", "property": "relaxed structure and ground state", "method": {"name": "PBE0", "program": "dft", "in_general": "The crystal is relaxed with density functional theory in a plane-wave PAW code, using PBE0, a hybrid functional with a quarter of exact exchange, with spin. DFT starts from a learned potential's guess (PET-MAD or PET-OMat) where that lies near the starting structure, and from the starting structure too where the guess goes far. A few collinear magnetic orders are tried wherever a moment survives, and the relaxation keeps the starting symmetry unless such an order lowers it. All this is at 0 K, for perfectly ordered crystals, without zero-point energy, spin–orbit coupling, a Hubbard U or long-range dispersion forces. Here r²SCAN relaxes each crystal first and searches its magnetic orders. PBE0 then relaxes it again on a coarser k-mesh, and its energy is corrected to the usual mesh by the change that r²SCAN shows between the two. In HSE06, where we tested it, that leaves an error of about 2 meV per atom in an insulator, and up to 20 in a metal. Where both functionals give a crystal no moments and a gap of over 0.15 eV, and r²SCAN shows that the coarser mesh displaces its structure, that is corrected in the same way.", "caveats": ["In a magnetic alloy or element, PBE0 has several states of the d orbitals, and one of lower symmetry may lie below this one. In our tests in HSE06 one did in four of eight such metals, by 0.04 to 0.21 eV per atom.", "The hcp Co that was compared keeps the crystal's symmetry. In our tests in HSE06, a state of its d orbitals with lower symmetry lay up to 0.11 eV per atom below that, though still above fcc Co."]}, "notes": ["PBE0 began from r²SCAN's result, and ran on a coarser k-mesh. Its energy is corrected to the usual mesh by the change that r²SCAN shows between the two, which in a metal leaves it uncertain by 5 to 20 meV per atom.", "The hcp Co that was compared keeps the crystal's symmetry. In our tests in HSE06, a state of its d orbitals with lower symmetry lay up to 0.11 eV per atom below that, though still above fcc Co."], "values": {"volume_Å3_per_atom": 8.65, "density_g_per_cm3": 8.23, "formation_energy_eV_per_atom": -0.021, "band_gap_eV": 0.0, "magnetic_order": "ferromagnetic", "net_spin_moment_μB_per_formula_unit": 2.9, "largest_atomic_spin_moment_μB": 1.64}, "structure": {"cell": {"a": 4.908, "c": 4.31}, "sites": [["Co", "8h", 0.1702, 0.6702, 0], ["B", "4a", 0, 0, 0.25]], "relaxed_in": "PBE0", "starting_structure": "a measured one from the Crystallography Open Database", "before_relaxation": {"space_group": "I4/mcm", "cell": {"a": 5.016, "c": 4.22}, "sites": [["Co", "8h", 0.1663, 0.6663, 0], ["B", "4a", 0, 0, 0.25]]}}, "measured": ["Measured at an unlisted temperature: a = 5.016 Å and c = 4.220 Å (Anisotropy in single-crystal refractory compounds, Proceedings of an international symposium 1, 3, 1968; COD 1511063). The relaxed volume is 2.2% smaller. In the measured cell, the relaxed fractional coordinates put every atom within 0.03 Å of its measured place."], "notes_on_the_results": {"notes": ["Relaxed Co₂B: space group I4/mcm, 6 atoms in the primitive cell, 8.65 Å³ per atom, 8.23 g/cm³", "Neighbours: Co has 4 B at 2.12 Å and 11 Co at 2.36 to 2.73 Å. B has 8 Co at 2.12 Å and 2 B at 2.16 Å.", "Formation energy: −0.021 eV per atom, from ferromagnetic fcc Co (space group Fm-3m; PBE0 puts this form 130 meV per atom lower than hcp Co) and α-rhombohedral B (space group R-3m).", "Magnetism: ferromagnetic, with a net moment of 2.90 μB per formula unit (μ₀M = 1.303 T). The moments within atomic spheres, whose radii are about 0.4 of each atom's shortest bond and so grow with it, are Co 1.64, B −0.12 μB. This order is the lowest that a search in r²SCAN found from ten collinear starts. In r²SCAN itself, the best order with opposed spins lies 46 meV per Co above parallel spins.", "A second start, with a U on the open shells, didn't converge in at least one of the states that were compared. So a lower state may have been missed, which can lie 0.2 eV per atom below this one. In a magnetic alloy or element, PBE0 has several states of the d orbitals, and one of lower symmetry may lie below this one. In our tests in HSE06 one did in four of eight such metals, by 0.04 to 0.21 eV per atom.", "r²SCAN had relaxed the crystal to 8.59 Å³ per atom.", "Band gap (PBE0): none, so it is a metal."]}, "run_times": {"this_calculation": ["r²SCAN single point, 15 runs: from 4 s (6 atoms, 576 k-points, light settings) to 34 s (12 atoms, 864 k-points, spin-polarised) on 4 vCPUs, summing to 3.5 min.", "r²SCAN single point (12 atoms, 864 k-points, spin-polarised): 11 s on 16 vCPUs (AMD EPYC).", "r²SCAN relaxation, 4 runs (spin-polarised): from 14 s (6 atoms, 9×9×9 k-mesh, 6 steps) to 48 s (24 atoms, 192 k-points, 7 steps) on 4 vCPUs (Intel Xeon 6975P-C), summing to 1.8 min.", "r²SCAN relaxation (12 atoms, 360 k-points, spin-polarised, 8 steps): 17 s on 16 vCPUs (Intel Xeon Platinum 8375C).", "r²SCAN single point (6 atoms, 576 k-points, spin-polarised, light settings): 3.1 min on 4 vCPUs (Intel Xeon 6975P-C).", "PBE0 single point, 5 runs (spin-polarised): from 40 s (6 atoms, 6×6×6 k-mesh) to 4.0 min (12 atoms, 108 k-points) on 16 vCPUs, summing to 7.8 min.", "PBE0 single point, with its SCF unconverged, 2 runs (12 atoms, 108 k-points, spin-polarised): 48 s to 2.2 min each on 16 vCPUs.", "PBE0 relaxation, 2 runs (spin-polarised): 2.4 min (6 atoms, 6×6×6 k-mesh, 4 steps) and 20 min (12 atoms, 108 k-points, 12 steps) on 16 vCPUs (Intel Xeon).", "Together these used 9.5 vCPU-hours."]}}